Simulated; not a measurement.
{"formula": "LaY2ScSe6", "space_group": "R3", "property": "electronic permittivity and Born charges", "method": {"name": "HSE06 perturbation theory, with the ions held, on the structure from r²SCAN+rVV10", "program": "dft", "known_error": "In our tests of HSE06 on 19 crystals without moments, the electronic permittivity was typically 2% from the measured one, and at worst 35% too low."}, "notes": ["The indices and the reflectance, at normal incidence, hold well below the gap and above the vibrations, and the polarisability is by Clausius and Mossotti's relation. A single permittivity is a mean over directions, and the single index and the reflectance follow from the mean electronic permittivity. The principal indices are listed lowest first, and the birefringence is their spread.", "Tensors have x along a and y in the plane of a and b, and a Born tensor is that of the atom at its site's listed position, with a row for each direction of the field. An element's sites are numbered in the structure's order.", "The structure's stability wasn't tested in HSE06.", "The remaining notes are on the crystal's structure and ground state.", "The gap in r²SCAN+rVV10 is typically 20 to 30% too narrow, by our tests."], "caution": "Some of these results are doubtful; see the notes after them.", "values": {"electronic_permittivity": 6.38, "refractive_index": 2.53, "principal_refractive_indices": [2.523, 2.527, 2.527], "birefringence": 0.003, "reflectance_below_the_gap": 0.187, "electronic_polarisability_Å3_per_formula_unit": 43.6, "electronic_permittivity_tensor": [[6.38, 0, 0], [0, 6.38, 0], [0, 0, 6.37]], "born_charges_e": [{"site": "La", "mean": 4.3, "tensor": [[4.43, 0.33, 0], [-0.33, 4.43, 0], [0, 0, 4.04]]}, {"site": "Y1", "mean": 3.87, "tensor": [[4.04, -0.23, 0], [0.23, 4.04, 0], [0, 0, 3.54]]}, {"site": "Y2", "mean": 3.98, "tensor": [[3.94, 0.13, 0], [-0.13, 3.94, 0], [0, 0, 4.06]]}, {"site": "Sc", "mean": 3.97, "tensor": [[3.97, -0.23, 0], [0.23, 3.97, 0], [0, 0, 3.96]]}, {"site": "Se1", "mean": -2.69, "tensor": [[-2.74, -0.22, 0.93], [-0.22, -2.73, -0.36], [1.05, -0.5, -2.6]]}, {"site": "Se2", "mean": -2.68, "tensor": [[-3.03, 0.03, 0], [0.04, -2.42, 0.8], [0.05, 1.02, -2.6]]}]}, "structure": {"cell": {"a": 7.167, "c": 19.195}, "sites": [["La", "3a", 0, 0, 0], ["Y", "3a", 0, 0, 0.2009], ["Y", "3a", 0, 0, 0.7089], ["Sc", "3a", 0, 0, 0.5116], ["Se", "9b", 0.0081, 0.3584, 0.7744], ["Se", "9b", 0.055, 0.6898, 0.2715]], "relaxed_in": "r²SCAN+rVV10", "starting_structure": "a calculated one from the Alexandria database"}, "ground_state": {"method": "r²SCAN+rVV10", "program": "dft", "energy_above_hull_meV_per_atom": 90, "magnetic_order": "none"}, "notes_on_the_results": {"notes": ["Those differ slightly, which adds to the error of any difference between the runs, and can by itself fail a check.", "The field's k-mesh was a little too coarse. So HSE06's response is corrected by two thirds of the change that r²SCAN shows from that mesh to a converged one, since HSE06's electronic permittivity changed by about that share in our tests. Uncorrected, the mean electronic permittivity is 6.16."]}, "run_times": {"this_property": ["HSE06 single point (10 atoms, 16 k-points): 16 s on 16 vCPUs (Intel Xeon).", "HSE06 DFPT permittivity and Born charges with their ground state (10 atoms, 16 k-points): 10 min on 16 vCPUs (Intel Xeon).", "r²SCAN DFPT permittivity and Born charges with their ground state (10 atoms, 16 k-points): 2.8 min on 4 vCPUs (Intel Xeon).", "r²SCAN DFPT permittivity and Born charges with their ground state (10 atoms, 4×4×4 k-mesh, further k-points of its own for the field's response): 13 s on 16 vCPUs (AMD EPYC).", "Together these used 3.1 vCPU-hours."]}}